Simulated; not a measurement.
{"formula": "MgNiO3", "space_group": "R-3", "property": "electronic permittivity and Born charges", "method": {"name": "HSE06 perturbation theory, with the ions held, on the structure from r²SCAN+U (U = 2.4 eV on Ni)", "program": "dft", "known_error": "In our tests of HSE06 on 19 crystals without moments, the electronic permittivity was typically 2% from the measured one, and at worst 35% too low."}, "notes": ["The indices and the reflectance, at normal incidence, hold well below the gap and above the vibrations, and the polarisability is by Clausius and Mossotti's relation. A single permittivity is a mean over directions, and the single index and the reflectance follow from the mean electronic permittivity. The principal indices are listed lowest first, and the birefringence is their spread.", "Tensors have x along a and y in the plane of a and b, and a Born tensor is that of the atom at its site's listed position, with a row for each direction of the field.", "The structure's stability wasn't tested in HSE06.", "The remaining notes are on the crystal's structure and ground state.", "In a compound of low-spin Fe, Co or Ni without moments, the gap in r²SCAN+U can be too wide as well as too narrow."], "structure": {"cell": {"a": 4.879, "c": 13.52}, "sites": [["Mg", "6c", 0, 0, 0.1393], ["Ni", "6c", 0, 0, 0.3396], ["O", "18f", 0.0182, 0.3778, 0.923]], "relaxed_in": "r²SCAN+U (U = 2.4 eV on Ni)", "starting_structure": "a guess, made by putting other elements into another crystal's structure, and relaxing or resizing it with learned potentials"}, "values": {"electronic_permittivity": 6.07, "refractive_index": 2.46, "principal_refractive_indices": [2.156, 2.604, 2.604], "birefringence": 0.448, "reflectance_below_the_gap": 0.179, "electronic_polarisability_Å3_per_formula_unit": 6.97, "electronic_permittivity_tensor": [[6.78, 0, 0], [0, 6.78, 0], [0, 0, 4.65]], "born_charges_e": [{"site": "Mg", "mean": 2.42, "tensor": [[2.14, 0.44, 0], [-0.44, 2.14, 0], [0, 0, 2.98]]}, {"site": "Ni", "mean": 2.63, "tensor": [[3.39, 0.01, 0], [-0.01, 3.39, 0], [0, 0, 1.11]]}, {"site": "O", "mean": -1.68, "tensor": [[-2.0, -0.56, 0.6], [-0.26, -1.69, -0.54], [0.36, -0.32, -1.36]]}]}, "ground_state": {"method": "r²SCAN+U", "program": "dft", "energy_above_hull_meV_per_atom": 78, "magnetic_order": "none"}, "run_times": {"this_property": ["HSE06 single point (10 atoms, 4×4×4 k-mesh): 10 s on 16 vCPUs (AMD EPYC).", "HSE06 DFPT permittivity and Born charges with their ground state (10 atoms, 4×4×4 k-mesh): 2.5 min on 16 vCPUs (AMD EPYC).", "Together these used 42 vCPU-minutes."]}}